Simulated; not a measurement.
{"formula": "SrRhGa2", "space_group": "Pnma", "property": "optical response and colour of a metal", "method": {"name": "r²SCAN", "program": "dft", "known_error": "In our tests on 21 metals, its reflectance near 633 nm missed the measured one by 4 percentage points in the median, but by 19 to 28 in copper, TiN and AuAl₂, and in an earlier test by 38 in VN."}, "notes": ["The spectrum is that of independent particles, without local fields or spin–orbit coupling. The free electrons' damping isn't calculated, but taken as 0.1 eV. The transitions between bands are smeared by 0.1 eV, and their lifetimes, which would smooth peaks and dips, are left out.", "A reflectance is a flat surface's at normal incidence, and the colour is that of its mirror reflection in daylight. They and ε are means over polarisations. The film is free-standing and has that mean ε, and the sunlight is AM1.5G. The sphere is far smaller than the wavelength, and a value for a range is a mean over photon energy.", "The lowest plasmon is taken as the first energy at which ε₁ rises through zero with an ε₂ under 2, or under 5 if that zero is sharp. The strongest peak of energy loss can lie far higher. Over 8 eV ε₁ often grazes zero, so the plasmon can be many eV wide, and another zero could have counted. Its energy hasn't been tested against measurement."], "values": {"unscreened_plasma_energy_of_free_electrons_eV": 1.96, "least_unscreened_plasma_energy_over_polarisations_eV": 1.49, "polarisation_of_plasmon_and_onset": "along a", "lowest_plasmon_eV": 13.42, "interband_onset_eV": null, "reflectance_percent": {"450 nm": 45, "550 nm": 49, "633 nm": 56, "650 nm": 57}, "permittivity_at_633_nm": {"ε1": -2.0, "ε2": 21}, "interband_ε2": {"0.5 eV": 31, "0.75 eV": 44, "1 eV": 30, "1.25 eV": 25, "1.5 eV": 24, "2 eV": 19, "3 eV": 13, "5 eV": 6.1}, "plasmonic_quality_−ε1/ε2_at_633_nm": 0.1, "colour_CIELAB": {"L*": 76, "a*": 3, "b*": 4, "C*": 5}, "sunlight_absorbed_by_an_opaque_piece_percent": 47, "daylight_through_a_10_nm_film_percent": 28, "width_of_hyperbolic_range_eV": 0.0, "absorption_of_a_small_sphere_in_water_um2_per_um3": {"400 to 700 nm": 17, "700 to 1350 nm": 4.6}, "mean_interband_ε2_from_800_to_2500_nm": 32}, "structure": {"cell": {"a": 7.604, "b": 6.787, "c": 6.241}, "sites": [["Sr", "4c", 0.0337, 0.25, 0.1113], ["Rh", "4c", 0.3558, 0.25, 0.8436], ["Ga", "8d", 0.1508, 0.0601, 0.5854]], "relaxed_in": "r²SCAN", "starting_structure": "a calculated one from the Alexandria database"}, "ground_state": {"method": "r²SCAN", "program": "dft", "energy_above_hull_meV_per_atom": 58, "magnetic_order": "none"}, "notes_on_the_results": {"notes": ["The free electrons' plasma energy is 1.96 eV (2.4 along a, 1.5 along b and 1.8 along c). The plasmon is given for light polarised along a, where the crystal conducts best. That polarisation's ε₁ first rises through zero at 0.28 eV, but with an ε₂ of 67 that is too damped to count as a plasmon. The lowest zero that is sharp, or has little loss, is the plasmon at 13.42 eV.", "Up to 8 eV, the mean ε₂ of the transitions between bands has a local peak of 45 at 0.7 eV. For light polarised along a, the ε₂ of the transitions between bands is already over 1 at 0.3 eV, the lowest energy that is looked at, so no onset is given. A clear window, in which it stays under 1 just above the plasmon, is looked for only where the plasmon lies under 5 eV.", "At 633 nm, by axis, ε is −4.4 + 22i along a, 2.3 + 22i along b and −3.8 + 18i along c. Depending on the polarisation, it reflects 59% along a, 54% along b and 56% along c, a contrast of 5 points.", "The absorption of a small sphere of it in water has no strong, clear peak between 0.5 and 5 eV, but rises to 82 μm² per μm³ by 5 eV. The sphere's plasmon needs ε₁ near −3.5 and a small ε₂.", "From 1.71 eV to 3.12 eV, ε₁ is negative for one polarisation and positive for another, and that is the widest of several such stretches. But to count as hyperbolic it has to be larger in size than ε₂ in both, and no such range is 0.05 eV wide. Within that stretch it comes nearest at 2.84 eV, where ε is −2.9 + 12i along a, 5.1 + 15i along b and 0.97 + 11i along c."]}, "run_times": {"this_property": ["r²SCAN single point with independent-particle optics (16 atoms, 200 k-points, 100-point k-mesh for the optics, 240 bands, k·p interpolation between the k-points): 49 s on 16 vCPUs (Intel Xeon)."]}}